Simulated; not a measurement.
{"material": "amorphous Sb₂₇Ge₂₂Sn₁₅Te₃₆", "nominal_atomic_percent": {"Ge": 22.0, "Sb": 27.0, "Sn": 15.0, "Te": 36.0}, "how_its_cells_were_made": "A learned potential (a NEP) cooled 6 melts of about 100 atoms (starting temperature 1200 K) at 0.7 K/ps, under 0.3 GPa, and another, PET-MAD, annealed them. VASP, in r²SCAN+rVV10 without spin, then relaxed each glass's atoms and volume at 0 K. The melts were cooled under a load, which was chosen to bring six trial glasses near their measured densities. So fast a quench leaves more disorder than a real glass has, and the composition may really crystallise or unmix.", "cell": "Number 2 of 6. One cell's values scatter about the glass's.", "atoms_in_the_cell": {"Ge": 23, "Sb": 28, "Sn": 15, "Te": 37}, "structure": {"method": "A learned potential's quench, last relaxed in r²SCAN+rVV10 by our DFT code.", "cubic_cell_side_angstrom": 14.836, "positions_angstrom": {"Ge": [[0.91, 10.73, 4.78], [5.85, 10.91, 2.6], [5.22, 14.74, 2.24], [7.3, 10.78, 0.41], [13.96, 4.12, 5.15], [2.01, 7.11, 14.3], [10.66, 10.99, 6.54], [3.11, 3.14, 14.61], [11.23, 5.85, 12.26], [1.84, 14.17, 1.59], [12.9, 7.54, 10.03], [11.77, 7.21, 6.09], [0.82, 13.07, 3.72], [6.13, 12.88, 6.19], [2.49, 10.83, 13.6], [5.18, 2.02, 13.51], [0.2, 7.17, 2.71], [5.24, 6.64, 2.84], [11.97, 5.52, 4.34], [9.14, 11.87, 8.24], [1.35, 9.37, 2.76], [9.9, 4.11, 4.63], [9.89, 11.25, 10.57]], "Sb": [[10.4, 8.7, 9.65], [14.02, 8.73, 5.97], [7.82, 7.23, 3.37], [12.37, 6.96, 2.11], [7.63, 5.53, 5.72], [14.76, 9.18, 8.74], [5.37, 5.31, 0.53], [4.16, 8.74, 14.33], [7.32, 6.9, 13.82], [7.37, 9.83, 4.59], [4.01, 8.96, 2.32], [9.65, 8.55, 6.87], [8.66, 6.85, 10.97], [5.06, 6.76, 6.56], [4.37, 12.53, 4.23], [9.22, 4.87, 8.47], [9.06, 14.5, 7.96], [3.95, 5.01, 4.54], [4.76, 4.9, 8.71], [2.43, 12.69, 7.74], [9.65, 11.59, 4.15], [8.99, 8.64, 0.64], [4.8, 14.41, 7.91], [6.8, 10.72, 7.62], [7.37, 3.83, 1.93], [14.25, 0.22, 0.39], [3.32, 10.43, 5.9], [6.23, 3.26, 4.58]], "Sn": [[12.72, 14.38, 10.83], [11.91, 3.6, 1.31], [7.56, 13.69, 13.13], [14.26, 8.22, 14.15], [9.04, 2.5, 12.85], [12.82, 1.2, 4.59], [5.83, 12.29, 10.04], [0.38, 5.94, 11.03], [13.12, 12.01, 7.22], [2.2, 13.58, 12.11], [2.46, 2.26, 10.07], [11.8, 11.39, 0.52], [13.42, 2.41, 12.01], [3.8, 1.09, 5.54], [3.59, 8.2, 10.99]], "Te": [[1.06, 14.77, 5.72], [11.92, 9.61, 3.06], [6.37, 7.57, 9.5], [11.56, 1.33, 14.4], [9.08, 12.72, 0.79], [3.28, 11.11, 10.13], [0.75, 6.45, 5.19], [10.89, 9.3, 13.51], [10.26, 1.92, 3.14], [9.55, 14.54, 11.17], [5.06, 0.06, 11.61], [14.75, 3.52, 9.59], [2.06, 7.27, 8.62], [9.59, 5.15, 14.42], [13.11, 13.54, 3.02], [7.14, 10.93, 12.33], [6.46, 3.79, 12.06], [11.88, 14.58, 7.43], [1.87, 5.52, 1.55], [10.46, 2.86, 6.86], [1.26, 1.53, 13.27], [0.9, 14.64, 9.62], [0.51, 10.77, 0.71], [7.03, 1.3, 0.56], [13.81, 13.02, 13.28], [2.92, 5.36, 12.46], [3.96, 13.19, 0.39], [0.78, 9.47, 11.94], [3.09, 1.64, 2.34], [14.45, 2.96, 2.67], [12.45, 5.73, 8.1], [12.61, 11.53, 10.08], [10.81, 3.55, 10.78], [2.75, 3.21, 7.2], [13.59, 5.01, 13.46], [6.92, 3.13, 8.27], [8.19, 14.08, 5.07]]}}, "density": {"method": "The volume that VASP's r²SCAN+rVV10 gave after the learned potential's quench.", "known_error": "It was about 4% under the measured density in 32 chalcogenide glasses and films.", "g_per_cm3": 5.89}, "thermal_conductivity": {"method": "Calculated by the harmonic theory of Allen and Feldman, in r²SCAN+rVV10 without spin, by our plane-wave PAW DFT code. That relaxed the cell's atoms again at its volume, to 0.003 eV/Å, and found its force constants by perturbation theory, at 300 eV and Γ. They were interpolated to 4×4×4 wavevectors. The long-ranged forces of the Born charges are left out in this cell, where the filled and empty levels at that k-point, which may be a defect's, lie within 0.5 eV, and the levels there are smeared by 0.05 eV. A mode's diffusivity sums its couplings to the others by the heat flux, and we gave that sum's delta function a Gaussian's standard deviation of 0.29 meV, which is four spacings of the lower half of the modes. The modes have Bose–Einstein statistics, and the structure is frozen at every temperature. Anharmonicity, the long free paths of sound waves, any electrons' heat and a film's interfaces are left out.", "known_error": "It usually reads low, and it failed its check on changes. For about 35 chalcogenide glasses and films at room temperature, it gave a median of about 0.75 of the measured value, and 0.6 to 1.15 for eight in ten. Most bulk selenides read about 0.7, as did Ge₂Sb₂Te₅, the best-measured film, while one laboratory's films and two Te-rich glasses mostly read high. It followed the changes among bulk Ge–Ga–Se glasses, but among like tellurides it did worse than assuming none. Other temperatures are unchecked, and many such glasses soften or crystallise below 600 K.", "cautions": ["Some of these results are doubtful; see the notes after them."], "at_300_k_w_per_m_k": 0.184, "along_x_y_and_z_at_300_k_w_per_m_k": [0.177, 0.174, 0.201], "by_temperature_w_per_m_k": {"100 K": 0.173, "150 K": 0.18, "200 K": 0.182, "250 K": 0.183, "300 K": 0.184, "400 K": 0.185, "500 K": 0.185, "600 K": 0.185}, "notes_on_the_results": {"cautions": ["In this cell, some interpolated modes away from Γ are imaginary, and are left out."]}}, "run_times": ["r²SCAN+rVV10 relaxation, perturbation theory and Allen–Feldman sums in our DFT code (103 atoms): 2,961 s on 16 vCPUs (AMD EPYC)."]}